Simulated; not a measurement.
{"formula": "DyCuCd", "space_group": "P-62m", "property": "phonon-limited electrical resistivity", "method": {"name": "Harmonic phonons and their coupling to the electrons by linear response in r²SCAN, without spin–orbit coupling, and then the Boltzmann equation, whose result our own script scales to the converged plasma energy", "program": "our DFT code", "known_error": "In our tests it gave 0.35 to 1.6 times the measured resistivities of 37 compounds, and typically 0.85 times, but no crystal in those tests has 4f moments."}, "notes": ["The mesh of phonons stands for a supercell 12 Å wide. The electrons' smearing of 0.4 eV, with which the phonons were calculated, can hide a weak charge-density wave. For the sums over the Fermi surface, the phonons and their coupling were interpolated onto a much denser mesh.", "The resistivity that is given without an axis is the inverse of the conductivity's mean over directions, the mean free path is a mean too, and the plasma energy a root mean square.", "The 4f moments of Dy, which would scatter the carriers too, are left out.", "In our tests on 20 superconductors, λ in r²SCAN was typically 1.5 times the value inferred from experiment.", "The remaining notes are on the crystal's structure and ground state.", "Dy is calculated as trivalent, with its 4f electrons held in the core, so their moment and levels are left out. Its PAW file is pslibrary's, regenerated with an added f projector that was set by agreement with VASP."], "caution": "Some of these results are doubtful; see the notes after them.", "values": {"resistivity_300K_microohm_cm": 24, "resistivity_by_axis_300K_microohm_cm": {"a": 30, "c": 17}, "resistivity_rise_300K_percent_per_K": 0.35, "resistivity_77K_microohm_cm": 5.0, "resistivity_of_8nm_wire_along_best_of_three_axes_300K_microohm_cm": 21, "current_weighted_mean_free_path_300K_nm": 7.2, "drude_lifetime_300K_fs": 11, "electronic_thermal_conductivity_by_wiedemann_franz_300K_W_per_m_K": 30, "plasma_energy_eV": 4.3, "plasma_energy_by_axis_eV": {"a": 3.7, "c": 5.3}, "root_mean_square_fermi_speed_1e6_m_per_s": 0.53, "states_of_both_spins_at_fermi_level_per_eV_per_atom": 0.5, "electron_phonon_coupling_lambda": 0.33, "transport_electron_phonon_coupling": 0.35, "phonon_energy_below_which_half_of_the_transport_coupling_lies_meV": 11, "phonon_energy_below_which_half_of_the_resistivity_at_77K_lies_meV": 9.8}, "structure": {"cell": {"a": 7.391, "c": 3.89}, "sites": [["Dy", "3f", 0.412, 0, 0], ["Cu", "1a", 0, 0, 0], ["Cu", "2d", "1/3", "2/3", 0.5], ["Cd", "3g", 0.75, 0, 0.5]], "relaxed_in": "r²SCAN", "starting_structure": "a calculated one from the Materials Project"}, "ground_state": {"method": "r²SCAN", "program": "our DFT code", "energy_above_hull_meV_per_atom": 3, "magnetic_order_without_4f_moments": "none"}, "notes_on_the_results": {"notes": ["The density of states is averaged over much less than 0.1 eV, and a mean over that range differs from it.", "In μΩ cm, the resistivity is 1207 times the transport coupling, λ_tr, over the square of the plasma energy in eV, times 0.98 for how fully 300 K excites the phonons, and times 1.06 for the rest: the current favours the states that scatter least, and the bands change within kT of the Fermi level. The rise with temperature and the value at 77 K are by Ziman's formula, which at 77 K lay 10 to 80% above the full Boltzmann equation in our tests.", "The wire is a square one along c, the best of three directions at right angles, whose walls scatter every electron diffusely. Wires in other directions may differ: in our two tests on cubic metals, they gave up to 7% more in NiAl, and about twice as much in ReO₃.", "The mean free path isn't scaled to the converged plasma energy, and its convergence with the mesh for the Fermi surface wasn't checked. With an eighth of the points on the mesh for the Fermi surface, the resistivity comes out within 1%, and the wire's differs by 1%. The full mesh's density of states is within 3% of the converged one. The phonons' own mesh wasn't refined. At q = (0, 0, 0.5) and q = (0.5, 0, 0.5) in the reciprocal axes of the cell that is given, where a distortion would double the primitive cell, the phonons are merely interpolated, so an instability there could be missed.", "The remaining notes are on the crystal's structure and ground state.", "In r²SCAN the crystal came out without moments, but a metal with much Dy can have a lower state with weak 5d moments, as the element has. Its formation energy, and any height above the hull, would then be slightly too high."]}, "run_times": {"this_property": ["Our DFT code, r²SCAN single point, 2 runs (9 atoms): 11 s (54 k-points) and 37 s (637 k-points) on 4 vCPUs (AMD EPYC).", "Our DFT code, r²SCAN relaxation (9 atoms, 250 k-points, 5 steps): 24 s on 4 vCPUs (AMD EPYC).", "Our DFT code, r²SCAN relaxation (9 atoms, 637 k-points, 5 steps): 18 s on 16 vCPUs (AMD EPYC).", "Our DFT code, r²SCAN DFPT electron–phonon coupling with its ground state, Boltzmann resistivity and Eliashberg equations (9 atoms, 324 k-points, 12-point q-mesh, 6,144-point fine k- and q-mesh): 19 min on 60 vCPUs (Intel Xeon).", "Together these used 19 vCPU-hours."]}}